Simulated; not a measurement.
{"formula": "Y4Co3Zn", "space_group": "Pmm2", "property": "orbital make-up of the electronic states", "method": {"name": "r²SCAN, with Löwdin's projections of the states", "program": "our DFT code", "known_error": "In our tests on 61 crystals, our DFT code and VASP agreed within 0.05 eV on a centre and 1 point on a share nine times in ten, but another choice of orbitals often changes a share by 10 to 60% of itself, and typically moves a centre by 0.1 eV, or by 0.3 for an early metal's d and 0.7 for a metal's p."}, "notes": ["Our DFT code projects the states on free atoms' orbitals, made orthogonal by Löwdin's method, and our own script averages over energy, so counts and shares are approximate.", "A shell's centre is the mean energy of the middle 80% of its filled states, over all its element's atoms, and its marks are the means around their 10% and 90% points. Its count includes its share of the bonds, so a formally empty shell has one too.", "In our tests against measurement (in arXiv:1505.05245 and arXiv:2007.11150), r²SCAN put the d states of Zn and Cd 1.6 to 3.2 eV too high.", "Energies are from the Fermi level, and states are counted down to −12 eV, or −17 for Y 4d and Zn 3d. A shell may have gaps between its marks, so its centre is a mean and needn't be a level. Weight in a distant band can pull a mark far out, and the centre too.", "Densities of states are of both spins, and are converged to about 5%, except beside narrow peaks and in dips. Those at the Fermi level are averaged over about 0.1 eV, so beside a steep edge they take in its tail.", "The rest of the states lies in shells that aren't named, such as most elements' outer s, or in no orbital, as between the atoms. Most metals' empty p shells aren't projected on, so their neighbours' counts and shares take in part of that weight.", "The d shell of Y is wide enough to take in part of the neighbours' states, so its weight in the filled states and at the Fermi level can be too high.", "The remaining notes are on the crystal's structure and ground state.", "r²SCAN puts the magnetic metals Cr, Fe and Co too low in energy beside many of their compounds, so one that has been made can seem unstable, most of all where that element is among its competing phases.", "r²SCAN can give a metal moments that are too large, or that the real one lacks, and can choose the wrong order."], "values": {"filled_shells": {"Y 4d": {"electrons_per_atom": 2.2, "centre_eV": -1.71, "lower_mark_eV": -3.8, "upper_mark_eV": -0.3}, "Co 3d": {"electrons_per_atom": 7.9, "centre_eV": -2.14, "lower_mark_eV": -3.4, "upper_mark_eV": -0.8}, "Zn 3d": {"electrons_per_atom": 9.9, "centre_eV": -7.37, "lower_mark_eV": -7.4, "upper_mark_eV": -7.3}}, "states_at_the_fermi_level_per_eV_per_atom": 0.56, "mean_states_per_eV_per_atom_in_ranges_from_the_fermi_level": {"−1.5 to 0 eV": 1.02, "−0.3 to 0 eV": 0.73, "0 to 0.3 eV": 0.7, "0 to 1.5 eV": 1.11}, "shares_at_the_fermi_level_percent": {"Y 4d": 52, "Co 3d": 29, "the rest": 19}, "states_at_the_fermi_level_per_eV_per_atom_of_its_element": {"Y 4d": 0.58, "Co 3d": 0.44, "Zn 3d": 0.012}}, "structure": {"cell": {"a": 3.958, "b": 3.994, "c": 10.954}, "sites": [["Y", "1a", 0, 0, 0], ["Y", "1b", 0, 0.5, 0.5108], ["Y", "1c", 0.5, 0, 0.2975], ["Y", "1d", 0.5, 0.5, 0.7836], ["Co", "1a", 0, 0, 0.6981], ["Co", "1b", 0, 0.5, 0.2173], ["Co", "1c", 0.5, 0, 0.5977], ["Zn", "1d", 0.5, 0.5, 0.0807]], "relaxed_in": "r²SCAN", "starting_structure": "a calculated one from the Alexandria database"}, "ground_state": {"method": "r²SCAN", "program": "our DFT code", "energy_above_hull_meV_per_atom": 66, "magnetic_order": "antiferromagnetic"}, "notes_on_the_results": {"notes": ["Within 1.5 eV of the Fermi level the density of states, per eV and atom and averaged over about 0.1 eV, is highest (1.65) at the lower end of that range. Within 1.5 eV of the Fermi level it is lowest (0.56) at the Fermi level."]}, "run_times": {"this_property": ["Our DFT code, r²SCAN single point with density of states (16 atoms, 243 k-points, 867-point k-mesh for the density of states, spin-polarised): 3.2 min on 16 vCPUs (AMD EPYC)."]}}